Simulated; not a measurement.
{"formula": "Ba2PdAg3Bi4", "space_group": "P-4m2", "property": "optical response and colour of a metal", "method": {"name": "r²SCAN+rVV10", "program": "dft", "known_error": "In our tests on 21 metals, its reflectance near 633 nm missed the measured one by 4 percentage points in the median, but by 19 to 28 in copper, TiN and AuAl₂, and in an earlier test by 38 in VN."}, "notes": ["The spectrum is that of independent particles, without local fields or spin–orbit coupling. The free electrons' damping isn't calculated, but taken as 0.1 eV. The transitions between bands are smeared by 0.1 eV, and their lifetimes, which would smooth peaks and dips, are left out.", "A reflectance is a flat surface's at normal incidence, and the colour is that of its mirror reflection in daylight. They and ε are means over polarisations. The film is free-standing and has that mean ε, and the sunlight is AM1.5G. The sphere is far smaller than the wavelength, and a value for a range is a mean over photon energy. The dip is the lowest clear local minimum from 390 to 750 nm, and its place is only rough.", "r²SCAN+rVV10 puts the filled d bands of Ag too high, so any transitions from them begin too low, in a true metal by some tenths of an eV.", "The lowest plasmon is taken as the first energy at which ε₁ rises through zero with an ε₂ under 2, or under 5 if that zero is sharp. The strongest peak of energy loss can lie far higher. Over 8 eV ε₁ often grazes zero, so the plasmon can be many eV wide, and another zero could have counted. Its energy hasn't been tested against measurement."], "values": {"unscreened_plasma_energy_of_free_electrons_eV": 3.94, "least_unscreened_plasma_energy_over_polarisations_eV": 2.47, "polarisation_of_plasmon_and_onset": "across c", "lowest_plasmon_eV": 10.68, "interband_onset_eV": null, "reflectance_percent": {"450 nm": 48, "550 nm": 43, "633 nm": 40, "650 nm": 40}, "permittivity_at_633_nm": {"ε1": 4.6, "ε2": 11}, "dip_in_reflectance": {"wavelength_nm": 700, "reflectance_percent": 39}, "interband_ε2": {"0.5 eV": 60, "0.75 eV": 44, "1 eV": 24, "1.25 eV": 9.7, "1.5 eV": 6.8, "2 eV": 12, "3 eV": 10, "5 eV": 7.4}, "colour_CIELAB": {"L*": 71, "a*": -1, "b*": -5, "C*": 5}, "sunlight_absorbed_by_an_opaque_piece_percent": 46, "daylight_through_a_10_nm_film_percent": 33, "width_of_hyperbolic_range_eV": 0.0, "absorption_of_a_small_sphere_in_water_um2_per_um3": {"400 to 700 nm": 19, "700 to 1350 nm": 9.8}, "mean_interband_ε2_from_800_to_2500_nm": 26}, "structure": {"cell": {"a": 4.942, "c": 11.525}, "sites": [["Ba", "2g", 0, 0.5, 0.2361], ["Pd", "1a", 0, 0, 0], ["Ag", "1b", 0.5, 0.5, 0], ["Ag", "2g", 0, 0.5, 0.6371], ["Bi", "1c", 0.5, 0.5, 0.5], ["Bi", "1d", 0, 0, 0.5], ["Bi", "2g", 0, 0.5, 0.8791]], "relaxed_in": "r²SCAN+rVV10", "starting_structure": "a calculated one from the Alexandria database"}, "ground_state": {"method": "r²SCAN+rVV10", "program": "dft", "energy_above_hull_meV_per_atom": 53, "magnetic_order": "none"}, "notes_on_the_results": {"notes": ["The free electrons' plasma energy is 3.94 eV (4.5 across c and 2.5 along c). The plasmon is given for light polarised across c, where the crystal conducts best. That polarisation's ε₁ first rises through zero at 1.81 eV, but with an ε₂ of 8.4 that is too damped to count as a plasmon. The lowest zero that is sharp, or has little loss, is the plasmon at 10.68 eV.", "Up to 8 eV, the mean ε₂ of the transitions between bands has a local peak of 14 at 2.5 eV. For light polarised across c, the ε₂ of the transitions between bands is already over 1 at 0.3 eV, the lowest energy that is looked at, so no onset is given. A clear window, in which it stays under 1 just above the plasmon, is looked for only where the plasmon lies under 5 eV.", "At 633 nm, depending on the polarisation, it reflects 39% across c and 44% along c, a contrast of 5 points.", "Between 0.5 and 5 eV, a small sphere of it in water absorbs with its most prominent peak at 1.64 eV, where its cross-section for each volume is 20 μm² per μm³ and ε is −3.9 + 6.6i for the polarisation that absorbs most. By 5 eV that cross-section has risen further, to 66. The sphere's plasmon needs ε₁ near −3.5 and a small ε₂.", "From 2.60 eV to 3.68 eV, ε₁ is negative for one polarisation and positive for another, and that is the widest of several such stretches. But to count as hyperbolic it has to be larger in size than ε₂ in both, and no such range is 0.05 eV wide. Within that stretch it comes nearest at 3.49 eV, where ε is −1.4 + 7.2i across c and 1.5 + 8.3i along c.", "The remaining notes are on the crystal's structure and ground state.", "Spin–orbit coupling takes the ground state's density of states at the Fermi level from 0.44 to 0.32 per eV per atom."]}, "run_times": {"this_property": ["r²SCAN+rVV10 single point with independent-particle optics (10 atoms, 256 k-points, 128-point k-mesh for the optics, 171 bands, k·p interpolation between the k-points): 2.9 min on 4 vCPUs (Intel Xeon)."]}}